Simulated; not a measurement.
{"formula": "Li6Hf2ZrN6", "space_group": "P-31m", "property": "electric field gradients and quadrupole couplings", "method": {"name": "r²SCAN", "program": "dft", "known_error": "In our tests on 74 crystals, 83 quadrupole couplings of various elements lay typically 10% from the measured ones, and within 25% four times in five, though small ones can be far off."}, "notes": ["The gradients are for atoms at rest. Vzz is the tensor's principal value of largest size. A coupling is the size of eQVzz/h, for the isotope's tabulated quadrupole moment Q (Stone, IAEA, INDC(NDS)-0833, 2021).", "Spin–orbit coupling is left out, which can move the gradients at and beside Hf. In our tests it moved some heavy elements' by next to nothing, and Bi's in Bi₂Se₃ by over half.", "The remaining notes are on the crystal's structure and ground state.", "The gap in r²SCAN is typically 20 to 30% too narrow, by our tests."], "values": {"sites": {"Li": {"Vzz_1e21_V_per_m2": 0.016, "asymmetry": 0.65, "isotope": "7Li", "quadrupole_coupling_size_MHz": 0.016, "highest_NQR_line_MHz": 0.008}, "Hf": {"Vzz_1e21_V_per_m2": 5.56, "asymmetry": 0.0, "isotope": "177Hf", "quadrupole_coupling_size_MHz": 453, "highest_NQR_line_MHz": 97.2}, "Zr": {"Vzz_1e21_V_per_m2": 2.81, "asymmetry": 0.0, "isotope": "91Zr", "quadrupole_coupling_size_MHz": 12.0, "highest_NQR_line_MHz": 3.59}, "N": {"Vzz_1e21_V_per_m2": 0.38, "asymmetry": 0.59, "Vzz_axis": "towards a neighbouring Li", "isotope": "14N", "quadrupole_coupling_size_MHz": 0.19, "highest_NQR_line_MHz": 0.171}}}, "structure": {"cell": {"a": 5.639, "c": 5.424}, "sites": [["Li", "6k", 0.3335, 0, 0.3838], ["Hf", "2c", "1/3", "2/3", 0], ["Zr", "1a", 0, 0, 0], ["N", "6k", 0.3354, 0, 0.7779]], "relaxed_in": "r²SCAN", "starting_structure": "a calculated one, made by putting other elements into a structure from the Materials Project or the Crystallography Open Database and relaxing it with the learned potential PET-OMat"}, "ground_state": {"method": "r²SCAN", "program": "dft", "energy_above_hull_meV_per_atom": 1, "magnetic_order": "none"}, "notes_on_the_results": {"notes": ["By Löwdin's projections, N's p orbital along the axis of Vzz holds 1.51 electrons, and the two across it 1.51 each on average. These counts move charge from anions to cations, so they compare only between sites with like neighbours, and to about 0.03 electron. In our tests an imbalance of under 0.2 electron followed the gradient poorly."]}, "run_times": {"this_property": ["r²SCAN single point with electric field gradients (15 atoms, 7×7×7 k-mesh): 12 s on 4 vCPUs (Intel Xeon).", "r²SCAN single point (15 atoms, 7×7×7 k-mesh): 15 s on 4 vCPUs (Intel Xeon).", "Together these used 1.8 vCPU-minutes."]}}